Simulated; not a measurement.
{"title": "Br* + H* → HBr(g), at neighbouring atoms of two dimers in one row (Ge–Br and Ge–H) on otherwise H-covered Si(001)-2×1", "sort": "recombinative desorption", "process": "epitaxy on Si from the vapour, or its doping, pretreatment or contamination", "equation": "Br* + H* → HBr(g)", "surface": "H-covered Si(001)-2×1: rows of dimers, eight to a cell. Each dangling bond bears H, except at the reacting site. The site is neighbouring atoms of two dimers in one row (Ge and Ge), of which the first bears Br and the second H. In the equation, * marks a group on the surface.", "series": [{"series": "recombinative desorption, as the reaction changes (crystal: Si; face: (001)-2×1; cover of the other sites: H; site: neighbouring atoms of two dimers in one row; site's atoms: Ge and Ge)", "what_changes": "the reaction", "here": "Br* + H* → HBr(g), at neighbouring atoms of two dimers in one row (Ge–Br and Ge–H)"}, {"series": "recombinative desorption, as the site's atoms change (reaction: Br* + H* → HBr(g); crystal: Si; face: (001)-2×1; cover of the other sites: H; site: neighbouring atoms of two dimers in one row)", "what_changes": "the site's atoms", "here": "at neighbouring atoms of two dimers in one row (Ge–Br and Ge–H)"}, {"series": "recombinative desorption, as the site changes (reaction: Br* + H* → HBr(g); crystal: Si; face: (001)-2×1; cover of the other sites: H; site's atoms: Ge and Ge)", "what_changes": "the site", "here": "at neighbouring atoms of two dimers in one row (Ge–Br and Ge–H)"}, {"series": "recombinative desorption, as the cover of the other sites changes (reaction: Br* + H* → HBr(g); crystal: Si; face: (001)-2×1; at neighbouring atoms of two dimers in one row (Ge–Br and Ge–H))", "what_changes": "the cover of the other sites", "here": "H"}], "method": {"slab": "The slab has 7 atomic layers, and was built at the bulk's r²SCAN+rVV10 lattice constants. Its lowest two layers are held, as is the underside's ending of H. The top's reconstruction and cover were chosen, and weren't tested against others. For this record DFT relaxed all but the 64 held atoms of the slab's 160 (Ge₂Si₁₁₀H₄₇Br), in a periodic cell of 15.37 by 15.37 Å at 90° (2.36 nm²) that is 25 Å high.", "dft": "Plane-wave PAW DFT in our DFT code, with a cutoff of 510 eV (around which the plane waves fade out), the single k-point (0.25, 0.25), Gaussian smearing of 0.02 eV and a dipole correction. Each gas is one molecule in a box, at the same cutoff. Structures were converged on r²SCAN+rVV10's own forces, to 0.03 eV/Å unless a doubt says otherwise, by our optimiser, in which a learned potential only chooses the next point. Each energy is then a single point with a search for lower electronic states, magnetic ones included. The values in HSE06-D3(BJ), rev-vdW-DF2 and RPBE are such single points on r²SCAN+rVV10's structures, and not those methods' own minima or saddles. RPBE has no dispersion term, so can put a state that dispersion binds, as it does a large adsorbed molecule, far too high.", "search": "Paths were searched with the potential PET-MAD (PET-MAD-S 1.6, learned from r²SCAN without spin), with D3(BJ) added. From 1 choice of reacting atoms it relaxed 80 poses with the bonds half made, tried to climb from 1 of them to saddles, and drove the bonds from 10 other starts, and found 10 paths, repeats included. One of the lowest paths was then tried in DFT. A lower path, or another reaction altogether, may exist.", "zero_point_terms": "They are harmonic, from the vibrations of 11 atoms at and around the reacting bonds, with all the others held. Each is for r²SCAN+rVV10's own states, and needn't suit a method whose value is between others."}, "known_errors": ["This sort of step missed our check against measurements. Against 6 measured barriers to the desorption of H₂ from Si, Ge and diamond, and of HCl and HBr from Ge, with zero-point terms added and the lowest of our mechanisms for each, r²SCAN+rVV10 was off by 0.33 eV on average (15% of their mean size), and too high in 4. On the same structures the error was 0.34 eV (15%) in HSE06-D3(BJ), 0.43 eV (19%) in rev-vdW-DF2, 0.49 eV (21%) in RPBE. Of 8 differences over 0.3 eV between those cases, r²SCAN+rVV10 had the right sign in 8, and was off by 0.63 eV (39%) on average. Most of the references rest on desorption peaks with an assumed prefactor, and are uncertain by about 15%. The largest misses, on diamond, are each for one mechanism. ", "In 94 random steps of this kind, a second search with two to four times the tries found a path more than 0.1 eV lower, or one with no barrier, in 6, where barriers averaged 1.0 eV. Six slower ones hadn't ended, and neither search can find a mechanism that wasn't among its routes.", "On our structures, mostly of non-metals, VASP's single points repeated 133 of r²SCAN+rVV10's barriers to 0.008 eV on average (1% of their mean size), and 159 reaction energies to 0.012 eV (1%). A finer k-mesh moved such values by under 0.01 eV on average (under 1%), and by 0.17 eV at most.", "Energies are electronic ones, extrapolated to no smearing, with no zero-point, thermal or entropy terms and no spin–orbit coupling. They hold for this slab and coverage, and the slab's size wasn't varied for this case."], "reacting_bonds": {"site_and_mechanism": "the two groups join and leave", "bonds_to_form": ["Br160–H159"], "bonds_to_break": ["Ge15–H159"], "bonds_free_to_break_or_stay": ["Ge11–Br160"]}, "outcome": "No saddle was found. The atoms were dragged into the product's bonding, and fell out of it when they were let go. So as far as it was followed, the step needs only the rise to the products apart. The rest of the way to the gas wasn't calculated.", "values": [{"quantity": "rise with no saddle", "definition": "The energy of the products apart less that of the surface before the step. r²SCAN+rVV10 found no saddle on the way. The other methods didn't test for one.", "eV": {"r²SCAN+rVV10": 2.57, "HSE06-D3(BJ)": 2.65, "rev-vdW-DF2": 2.42, "RPBE": 2.07}, "agreement": "The slab's 3 methods with dispersion span 0.23 eV, or 9% of r²SCAN+rVV10's value.", "zero_point_term_to_add_eV": {"r²SCAN+rVV10": -0.07}}, {"quantity": "reaction energy", "definition": "The energy of the products apart less that of the surface before the step. It's negative where the step releases energy. The surface after is the lowest of 3 relaxed forms.", "eV": {"r²SCAN+rVV10": 2.57, "HSE06-D3(BJ)": 2.65, "rev-vdW-DF2": 2.42, "RPBE": 2.07}, "agreement": "The slab's 3 methods with dispersion agree on the sign, and span 0.23 eV, or 9% of r²SCAN+rVV10's value. RPBE, without dispersion, has the same sign as r²SCAN+rVV10.", "zero_point_term_to_add_eV": {"r²SCAN+rVV10": -0.07}}], "states": {"about": "All of these are r²SCAN+rVV10's, unless a key names another method. An atom's number is its place in the cell, and a bonded neighbour is any atom within about 1.3 times the sum of the covalent radii, which at a saddle can be a mere contact. Energies count from the surface before the step, with any arriving gas far away. Stiff vibrations are the harmonic ones above 1300 cm⁻¹, of the atoms around the reacting bonds alone. Bader's charges are left out where their basins were doubtful, and on a slab with covalent bonds between like atoms, where their signs can mislead. Löwdin's are on another scale, and are too positive by the electrons that their orbitals miss, as their mean shows. Atoms' moments are Hirshfeld's. A slab's gap and edges are those of the whole thin slab at its k-points, surface states and underside included, so they aren't the material's own. Those points omit Γ, so they can overstate even the slab's gap, and serve only to compare states. Where a molecule has no bound empty level, its LUMO is a state of its box. The dipole is the whole cell's, and is positive where its positive end is on top.", "in_order": [{"state": "the surface before the step", "is": "a minimum", "energy_eV": 0.0, "lengths_Å": {"Br160–H159": 3.92, "Ge15–H159": 1.53, "Ge11–Br160": 2.35}, "stiff_vibrations_per_cm": [2080, 2164, 2172], "bonded_neighbours_Å": {"Ge11": "Br160 2.35, Si27 2.39, Si23 2.39, Si12 2.45", "Ge15": "H159 1.53, Si27 2.39, Si31 2.39, Si16 2.45", "H159": "Ge15 1.53", "Br160": "Ge11 2.35"}, "loewdin_charges_e": {"Ge11": 0.18, "Ge15": 0.03, "H159": 0.0, "Br160": -0.23, "mean of all atoms": 0.04}, "gap_eV": {"r²SCAN+rVV10": 1.98, "HSE06-D3(BJ)": 2.44}, "band_edges_from_the_vacuum_eV": {"r²SCAN+rVV10": {"highest_filled": -5.53, "lowest_empty": -3.55}, "HSE06-D3(BJ)": {"highest_filled": -5.78, "lowest_empty": -3.35}}, "dipole_e_Å": -0.01}, {"state": "the path's start", "is": "a minimum", "energy_eV": 0.0, "lengths_Å": {"Br160–H159": 3.92, "Ge15–H159": 1.53, "Ge11–Br160": 2.35}}, {"state": "the path's end", "is": "no minimum, but the point to which the atoms were dragged", "energy_eV": 2.45, "lengths_Å": {"Br160–H159": 1.42, "Ge15–H159": 3.7, "Ge11–Br160": 3.94}}, {"state": "the surface after the step", "is": "a minimum", "stiff_vibrations_per_cm": [2159, 2161], "bonded_neighbours_Å": {"Ge11": "Si27 2.38, Si23 2.39, Si12 2.46", "Ge15": "Si27 2.38, Si31 2.39, Si16 2.46"}, "loewdin_charges_e": {"Ge11": -0.05, "Ge15": -0.05, "mean of all atoms": 0.04}, "moments_muB": {"cell": 0.0, "Ge15": -0.51, "Ge11": 0.51}, "gap_eV": {"r²SCAN+rVV10": 1.06, "HSE06-D3(BJ)": 1.41}, "band_edges_from_the_vacuum_eV": {"r²SCAN+rVV10": {"highest_filled": -5.11, "lowest_empty": -4.06}, "HSE06-D3(BJ)": {"highest_filled": -5.27, "lowest_empty": -3.86}}, "dipole_e_Å": 0.19}, {"state": "the leaving gas", "is": "a molecule of HBr", "lengths_Å": {"Br160–H159": 1.42}, "stiff_vibrations_per_cm": [2637], "bonded_neighbours_Å": {"H159": "Br160 1.42", "Br160": "H159 1.42"}, "loewdin_charges_e": {"H159": 0.22, "Br160": -0.14, "mean of all atoms": 0.04}, "homo_lumo_gap_eV": {"r²SCAN+rVV10": 6.8, "HSE06-D3(BJ)": 7.32}}]}, "structures": {"about": "Positions in Å of the reacting groups and the atoms that hold them, with the vacuum along +z. The slab is periodic in its plane, so two bonded atoms may be printed a cell apart. The minima and saddles are r²SCAN+rVV10's.", "the path's start": "Ge11 8.42 7.68 14.95; Si12 10.87 7.68 15.00; Ge15 8.40 11.55 15.04; Si16 10.85 11.53 15.00; Si23 7.78 5.71 13.75; Si27 7.78 9.64 13.75; Si31 7.79 13.48 13.77; H159 7.84 11.53 16.46; Br160 7.52 7.68 17.12", "the surface after the step": "Ge11 8.41 7.67 15.00; Si12 10.86 7.68 14.99; Ge15 8.41 11.55 15.00; Si16 10.86 11.54 14.99; Si23 7.79 5.73 13.75; Si27 7.76 9.61 13.78; Si31 7.79 13.49 13.75"}, "run_times": ["relaxations with the learned potential PET-MAD and D3(BJ) (160 atoms): 39 s on 8 vCPUs (AMD EPYC).", "search for the step's paths with the learned potential PET-MAD and D3(BJ) (160 atoms): 861 s on 16 vCPUs (Intel Xeon).", "r²SCAN+rVV10 relaxation in our DFT code, with the learned potential PET-MAD choosing the steps, 4 runs (158 to 160 atoms): 95 to 270 s each on 16 vCPUs (AMD EPYC).", "r²SCAN+rVV10 single point in our DFT code, with a search for lower electronic states, 7 runs (158 to 160 atoms): 129 to 390 s each on 16 vCPUs (AMD EPYC).", "r²SCAN+rVV10 search for saddles and their ends in our DFT code, with the learned potential PET-MAD choosing the steps (160 atoms): 3,327 s on 16 vCPUs (AMD EPYC).", "r²SCAN+rVV10 relaxation of a molecule in our DFT code, with the learned potential PET-MAD choosing the steps (2 atoms): 17 s on 8 vCPUs (Intel Xeon).", "r²SCAN+rVV10 single point of a molecule in our DFT code, with a search for lower electronic states (2 atoms): 26 s on 8 vCPUs (Intel Xeon).", "rev-vdW-DF2 single point of a molecule in our DFT code, with a search for lower electronic states (2 atoms): 16 s on 8 vCPUs (Intel Xeon).", "RPBE single point of a molecule in our DFT code, with a search for lower electronic states (2 atoms): 7 s on 8 vCPUs (Intel Xeon).", "HSE06-D3(BJ) single point of a molecule in our DFT code, with a search for lower electronic states (2 atoms): 17 s on 8 vCPUs (Intel Xeon).", "rev-vdW-DF2 single point in our DFT code, with a search for lower electronic states, 2 runs (158 to 160 atoms): 106 to 197 s each on 16 vCPUs (AMD EPYC).", "RPBE single point in our DFT code, with a search for lower electronic states, 2 runs (158 to 160 atoms): 85 to 150 s each on 16 vCPUs (AMD EPYC, Intel Xeon).", "HSE06-D3(BJ) single point in our DFT code, with a search for lower electronic states, 2 runs (158 to 160 atoms): 19 to 25 s each on one H200.", "r²SCAN+rVV10 force constants by finite differences in our DFT code, 2 runs (158 to 160 atoms): 1,160 to 2,292 s each on 16 vCPUs (AMD EPYC).", "r²SCAN+rVV10 force constants by finite differences in our DFT code (2 atoms): 32 s on 8 vCPUs (Intel Xeon)."]}